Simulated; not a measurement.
{"formula": "LaBe3P3", "space_group": "Pnma", "property": "relaxed structure and formation energy", "method": {"name": "r²SCAN", "program": "dft", "known_error": "On compounds other than oxides and halides in our tests, it missed measured formation enthalpies by 0.06 eV per atom and volumes by 1.6% on average. Its competing phases and elements may have used any of our builds. Put on one zero, their energies agreed within 0.13 meV per atom in nine of ten, but about one magnetic run in fifty ended in another state."}, "notes": ["A learned potential took the relaxation's first steps, and DFT finished it. No distortion of lower symmetry was looked for, except any that an order of spins or orbitals brings, so the crystal may be unstable against one.", "The hull is built from a list of measured and predicted phases of these elements, in the same method. Most of those were relaxed by a learned potential and then loosely by DFT, which in a few left the potential's cell as it was.", "A label such as Be1 counts that element's sites, in the structure's order.", "The formation energy is relative to double hcp La, hcp Be and black P (measured enthalpies usually start from red P or else from white P, which lies higher)."], "caution": "Some of these results are doubtful; see the notes after them.", "structure": {"cell": {"a": 11.456, "b": 3.734, "c": 10.706}, "sites": [["La", "4c", 0.1622, 0.25, 0.061], ["Be", "4c", 0.0512, 0.25, 0.7567], ["Be", "4c", 0.2067, 0.25, 0.3559], ["Be", "4c", 0.4364, 0.25, 0.9621], ["P", "4c", 0.1265, 0.25, 0.557], ["P", "4c", 0.361, 0.25, 0.7762], ["P", "4c", 0.4007, 0.25, 0.3565]], "relaxed_in": "r²SCAN", "before_relaxation": {"source": "a guess, made by putting other elements into another crystal's structure, and relaxing or resizing it with learned potentials", "space_group": "Pnma", "cell": {"a": 11.483, "b": 3.756, "c": 10.64}, "sites": [["La", "4c", 0.1639, 0.25, 0.0612], ["Be", "4c", 0.0491, 0.25, 0.7595], ["Be", "4c", 0.2072, 0.25, 0.3581], ["Be", "4c", 0.4365, 0.25, 0.9632], ["P", "4c", 0.1258, 0.25, 0.5585], ["P", "4c", 0.3601, 0.25, 0.7772], ["P", "4c", 0.4014, 0.25, 0.3566]]}}, "values": {"formation_energy_eV_per_atom": -0.791, "energy_above_hull_meV_per_atom": 0, "cohesive_energy_eV_per_atom": 4.43, "band_gap_eV": 0.0, "states_at_fermi_level_per_eV_per_atom": 0.017, "unenhanced_sommerfeld_coefficient_mJ_per_K2_per_mol_of_atoms": 0.04, "density_g_per_cm3": 3.75, "volume_Å3_per_atom": 16.36, "magnetic_order": "none", "dimensions_of_bonding": 3, "is_polar": false, "nearest_neighbours_Å": {"Be–P": 2.17, "La–P": 2.97}, "neighbours": {"La": "7 P at 2.97 to 3.12 Å, 7 Be at 3.20 to 3.64 Å and 2 La at 3.73 Å [1 more P at 3.81 Å]", "Be1": "4 P (1 at 2.21, 2 at 2.22 and 1 at 2.31 Å) [BeP₄ tetrahedron, angles 103 to 114°]", "Be2": "4 P (2 at 2.19, 1 at 2.22 and 1 at 2.34 Å), 2 Be at 2.73 Å and 3 La (1 at 3.20 and 2 at 3.25 Å) [BeP₄ tetrahedron, angles 103 to 117°]", "Be3": "4 P (1 at 2.17, 1 at 2.19 and 2 at 2.24 Å), 5 Be (2 at 2.50, 1 at 2.69 and 2 at 2.73 Å) and 1 La at 3.31 Å [BeP₄ tetrahedron]", "P1": "5 Be at 2.19 to 2.34 Å and 2 La at 3.06 Å", "P2": "4 Be (1 at 2.17, 2 at 2.19 and 1 at 2.21 Å) and 2 La at 2.98 Å", "P3": "3 Be at 2.22 Å and 3 La (2 at 2.97 and 1 at 3.12 Å)"}, "lowest_mixture_of_other_formulas": [{"formula": "Be3P2", "space_group": "P4_2/nmc", "share_of_atoms": 0.714, "formation_energy_eV_per_atom": -0.331, "structure_is_by_analogy": true}, {"formula": "LaP", "space_group": "Fm-3m", "share_of_atoms": 0.286, "formation_energy_eV_per_atom": -1.823, "structure_is_from": "the Materials Project"}], "energy_above_that_mixture_meV_per_atom": -34}, "notes_on_the_results": {"notes": ["The states at the Fermi level are averaged over about 0.1 eV. The mesh of k-points doesn't resolve so few, so they and the Sommerfeld coefficient are only rough.", "Through its 7 P, La shares faces with 2 La, edges with 2 La and 7 Be, and corners with 13 Be. Through its 4 P, Be1 shares edges with 3 La and 1 Be, and corners with 4 La and 9 Be (Be–P–Be 104 to 179°). Through its 4 P, Be2 shares edges with 3 La and 2 Be, and corners with 3 La and 8 Be (Be–P–Be 104 to 179°). Through its 4 P, Be3 shares edges with 1 La and 5 Be, and corners with 6 La and 5 Be (Be–P–Be 107 to 113°).", "Learned potentials relaxed some other structures of this formula and put them higher, and DFT didn't calculate them. The nearest is in space group P6_3/mmc, and is estimated to lie about 115 meV per atom higher.", "The relaxed crystal is itself among the listed phases, one built by analogy with a form of LaZn₃As₃.", "No moments survive from a start with parallel spins.", "It has no gap, as the valence and conduction bands overlap, by at least 0.07 eV.", "Its bands, in r²SCAN, touch or overlap only slightly, and that functional can close a real gap."]}, "run_times": {"relaxation_and_ground_state": ["The learned potential PET-MAD, first guess at the structure, which DFT may not use (28 atoms): 15 s on 4 vCPUs (AMD EPYC).", "r²SCAN single point (28 atoms, 24 k-points, spin-polarised): 19 s on 4 vCPUs (Intel Xeon).", "r²SCAN single point, 3 runs (28 atoms): from 8 s (84 k-points, light settings) to 10 s (84 k-points, spin-polarised, light settings) on 16 vCPUs (AMD EPYC), summing to 28 s.", "r²SCAN relaxation (28 atoms, 90 k-points, 6 steps): 15 s on 16 vCPUs (AMD EPYC).", "r²SCAN single point with band energies, 2 runs (28 atoms, 108 k-points): 11 s (bands at 16 k-points) and 26 s (bands at 126 k-points) on 16 vCPUs (AMD EPYC).", "Together these used 24 vCPU-minutes."]}}